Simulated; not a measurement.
{"molecule": "InBr3(SMe2)", "what": "The cross section and rate for the ionisation of tribromo(dimethyl sulfide)indium by electrons, with its polarisability, in the gas", "formula": "C2H6Br3InS", "ligands": {"SMe2": "dimethyl sulfide"}, "about": "Each species is calculated as one molecule in vacuum, in its lowest form found. Molecules are chosen to fill series, and some have never been made.", "series": ["The ions of MBr3(SMe2), in the gas", "The ions of In(SMe2)X3, in the gas", "The ions of InBr3L (L neutral), in the gas"], "method": {"structure": "The lowest form found of the neutral, a singlet, from starts that the learned potential OrbMol-v2 proposed. It was relaxed in ωB97X-D3(BJ), in PySCF.", "cross_section": "The binary-encounter-Bethe (BEB) model of Kim and Rudd (Phys. Rev. A 50, 3954), a formula with no fitted constant, on the binding and kinetic energies of Hartree–Fock orbitals from PySCF 2.15.1. Those are in def2-TZVP. The level with the largest share (88%) of the orbital that ωB97X-D3(BJ)'s ion lacks is moved to ωB97M-V's vertical ionisation energy, as is any that lies above that, and the others keep Hartree–Fock's energies, which are often too deep. The rates depend strongly on those levels, so they're rougher than the peak. It's the total over all the ions that a collision gives, but leaves out excitation followed by autoionisation. Orbitals of like energies are listed together. Atoms beyond Ne have that basis uncontracted, and SBKJC core potentials, after Huo and Kim (Chem. Phys. Lett. 319, 576). Ionisation from those cores is left out.", "on_G₀W₀'s_levels": "The same sum, on ωB97X-D3(BJ)'s orbitals in that basis, with their binding energies from PySCF's G₀W₀ (density-fitted, by analytic continuation), and with no level moved. Each estimates a band of the photoelectron spectrum, without spin–orbit coupling, though beyond about 20 eV a real band often breaks up into satellites. Levels that DFT puts deeper than 40 eV only keep DFT's energies, and are marked so. A level's make-up is Löwdin's, in the free atoms' orbitals.", "dipole_and_polarisability": "ωB97M-V without its VV10 term, in PySCF, with all electrons in x2c-TZVPPall and diffuse functions. The polarisability is the electronic part alone, from the dipole in small static fields."}, "checks_against_measurements": ["On 13 measured peak cross sections of main-group molecules (etchants, CO2 and halides of Si, Ga, Ge and Sn), BEB on Hartree–Fock's levels is off by a mean of 1.54 Å² (20.6%), and it misses the limits that were set beforehand (20% in values, 50% in their differences, and 85% of those with the right sign). Its mean signed error is -9.8%, and its largest is 3.71 Å². Its differences between related molecules are 38% off, and 10 of the 11 that are clearly not zero have the right sign. On those 13, BEB on G₀W₀'s levels is off by 22.7%, and misses the limits too. On 7 more (alcohols, oxides of nitrogen and C2H2), which are too few to judge, the two are off by 12.5% and 20.6%, or 16.1% and 19.5% with a rough value for SiMe4.", "The rates, and the cross sections away from the peak, aren't checked.", "On 240 measured photoelectron bands up to 20 eV, of 50 small closed-shell molecules with no metal (matched in order), G₀W₀ is off by a mean of 0.24 eV (1.6%) and at most 1.0 eV, which passes the limit of 3% that was set beforehand. On 58 measured first bands of closed shells, many with heavy atoms, G₀W₀ is off by a mean of 0.15 eV (1.3%) and at most 0.5 eV, which passes the limit of 3% that was set beforehand. Radicals' aren't checked.", "On 16 measured polarisabilities (of hydrides, halides, three metallocenes and OsO4), ωB97M-V is off by a mean of 0.31 Å³ (3.6%), which passes the limit of 6% that was set beforehand, as do its trends. It had no case like this one, so this counts as unchecked."], "vertical_ionisation_energy_eV": {"ωB97M-V": 10.09, "PBE0-D3(BJ)": 9.56, "r²SCAN-D4": 9.26, "B2GP-PLYP-D3(BJ)": 10.08, "CCSD(T)": 10.12}, "Hartree–Fock_orbitals_[binding_eV,kinetic_eV,electrons]": [[10.9, 20.0, 6, "moved to the ionisation energy"], [11.1, 19.1, 6], [12.0, 20.4, 2], [12.3, 18.9, 4], [13.6, 23.3, 2], [15.1, 29.1, 2], [15.2, 20.5, 2], [16.7, 27.2, 2], [17.2, 26.1, 2], [17.8, 24.1, 2], [18.1, 22.4, 2], [23.6, 26.9, 2], [26.9, 30.8, 4], [27.3, 33.7, 2], [27.4, 25.6, 2], [29.3, 122.4, 4], [29.8, 104.1, 6], [31.0, 26.9, 2], [98.8, 89.6, 6], [146.0, 59.7, 2], [307.5, 435.9, 4]], "BEB_cross_section_Å²": {"12 eV": 1.32, "15 eV": 4.9, "20 eV": 10.7, "30 eV": 18.0, "50 eV": 23.5, "70 eV": 24.3, "100 eV": 23.1, "200 eV": 17.8, "500 eV": 10.3, "1000 eV": 6.22}, "its_peak": {"eV": 66, "Å²": 24.3}, "BEB_rate_coefficient_for_Maxwellian_electrons_m³_per_s": {"kT = 2 eV": {"value": 7.5e-16, "with_the_methods'_highest_and_lowest_ionisation_energies": [7.5e-16, 1.1e-15]}, "kT = 3 eV": {"value": 6.1e-15, "with_the_methods'_highest_and_lowest_ionisation_energies": [6.1e-15, 7.7e-15]}, "kT = 5 eV": {"value": 3.8e-14, "with_the_methods'_highest_and_lowest_ionisation_energies": [3.8e-14, 4.4e-14]}, "kT = 10 eV": {"value": 1.9e-13, "with_the_methods'_highest_and_lowest_ionisation_energies": [1.9e-13, 2e-13]}}, "on_G₀W₀'s_levels": {"G₀W₀_levels_[binding_eV,kinetic_eV,electrons,make-up]": [[10.3, 19.4, 4, "99% Br 4p"], [10.3, 21.4, 4, "81% Br 4p"], [10.5, 19.2, 4, "96% Br 4p"], [11.3, 20.8, 2, "41% Br 4p, 38% S 3p"], [11.6, 19.4, 4, "84% Br 4p"], [12.9, 24.4, 2, "40% S 3p"], [14.3, 29.9, 2, "56% C 2p, 23% H 1s"], [14.4, 21.3, 2, "39% Br 4p, 26% In 5s"], [15.6, 27.6, 2, "61% C 2p, 35% H 1s"], [16.0, 26.4, 2, "54% C 2p, 24% H 1s"], [16.7, 23.1, 4, "52% C 2p, 24% H 1s"], [21.0, 28.7, 2, "27% S 3s, 25% H 1s"], [23.1, 50.4, 4, "56% Br 4s, 29% In 4d"], [23.6, 51.1, 2, "57% Br 4s, 32% In 4d"], [24.1, 37.1, 2, "45% C 2s, 29% H 1s"], [25.2, 120.3, 4, "98% In 4d"], [25.3, 81.5, 6, "66% In 4d, 28% Br 4s"], [26.7, 22.5, 2, "39% S 3s, 28% C 2s"], [86.3, 89.8, 6, "100% In 4p", "DFT's"], [129.4, 60.4, 2, "99% In 4s", "DFT's"], [281.4, 435.5, 4, "99% C 1s", "DFT's"]], "BEB_cross_section_Å²": {"12 eV": 1.73, "15 eV": 5.76, "20 eV": 12.1, "30 eV": 20.1, "50 eV": 26.0, "70 eV": 26.6, "100 eV": 25.2, "200 eV": 19.4, "500 eV": 11.2, "1000 eV": 6.75}, "its_peak": {"eV": 65, "Å²": 26.7}, "BEB_rate_coefficient_for_Maxwellian_electrons_m³_per_s": {"kT = 2 eV": 8.9e-16, "kT = 3 eV": 7.1e-15, "kT = 5 eV": 4.4e-14, "kT = 10 eV": 2.1e-13}, "agreement": "Its first level, at 10.26 eV, is 1% above ωB97M-V's vertical ionisation energy without its spin–orbit shift. Its peak is 10% above that on Hartree–Fock's levels, and its rate at kT = 3 eV is 17% above theirs."}, "in_ωB97M-V": {"dipole_moment_D": 6.03, "mean_polarisability_Å³": 22.1}, "atoms_in_ωB97X-D3(BJ)_Å": "In 0.000 0.000 0.000; Br 1.121 2.050 -0.789; Br -2.203 -0.443 -0.978; Br 0.499 -0.648 2.310; C 1.274 -1.115 -2.927; S 1.404 -1.755 -1.254; C 3.052 -1.220 -0.781; H 1.493 -0.038 -2.940; H 0.239 -1.284 -3.252; H 1.964 -1.664 -3.582; H 3.798 -1.776 -1.366; H 3.167 -1.454 0.286; H 3.159 -0.138 -0.935", "run_times": ["ωB97X-D3(BJ) relaxations of a neutral species, with its vibrations, and its single points in four functionals and with spin–orbit coupling, and its ions at that structure, its Hartree–Fock orbitals and its dipole in small fields, in PySCF (13 atoms): 1,473 s on 8 vCPUs (AMD EPYC).", "ωB97X-D3(BJ) single points of a neutral and its cation, with the neutral's Hartree–Fock orbitals and G0W0 levels, in PySCF (13 atoms): 420 s on 8 vCPUs (AMD EPYC)."]}